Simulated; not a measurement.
{"formula": "Na2LaInCl6", "space_group": "R3", "property": "Bader charges", "method": {"name": "r²SCAN+rVV10, with Bader's analysis of the density", "program": "our DFT code", "known_error": "In our tests on over 100 crystals, our DFT code's and VASP's mean charges of an element differed by 0.01 e in the median, and by about 0.3 e at most, in perchlorates, where our DFT code's match a calculation with all the electrons."}, "notes": ["A Bader charge is not an oxidation state: in a salt it's usually smaller, and in an alloy it also counts how the atoms share the space.", "Our own script averages the atoms' charges, and gives any maximum of the density on a bond between two like atoms of a non-metal or metalloid to those atoms.", "The remaining notes are on the crystal's structure and ground state.", "The gap of a halide in r²SCAN+rVV10 is typically 25 to 35% too narrow, by our tests."], "values": {"mean_charges_e": {"Na": 0.88, "La": 2.12, "In": 0.82, "Cl": -0.78}, "mean_basin_volumes_Å3": {"Na": 9.1, "La": 21.6, "In": 32.0, "Cl": 35.1}}, "structure": {"cell": {"a": 7.226, "c": 18.887}, "sites": [["Na", "3a", 0, 0, 0], ["Na", "3a", 0, 0, 0.4878], ["La", "3a", 0, 0, 0.6903], ["In", "3a", 0, 0, 0.2121], ["Cl", "9b", 0.0151, 0.3567, 0.7543], ["Cl", "9b", 0.019, 0.5998, 0.2565]], "relaxed_in": "r²SCAN+rVV10", "starting_structure": "a calculated one from the Alexandria database"}, "ground_state": {"method": "r²SCAN+rVV10", "program": "our DFT code", "energy_above_hull_meV_per_atom": 74, "magnetic_order": "none"}, "run_times": {"this_property": ["Our DFT code, r²SCAN+rVV10 single point with Bader charges (10 atoms, 5×5×5 k-mesh): 51 s on 4 vCPUs (Intel Xeon)."]}}